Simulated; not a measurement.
{"formula": "Sb2S3", "space_group": "C2/m", "property": "Mössbauer parameters", "of": {"nucleus": "121Sb"}, "method": {"name": "r²SCAN+rVV10", "program": "dft", "known_error": "In our tests its isomer shifts missed 16 measured ones by 0.5 mm/s on average, and its quadrupole couplings missed 83 measured ones of various elements, three of them Sb's, by 10% in the median."}, "notes": ["The parameters are for atoms at rest. Velocities are for the γ ray of 37.13 keV. The coupling is eQVzz, for the ground level's tabulated quadrupole moment Q of −543 mb (Stone, IAEA, INDC(NDS)-0833, 2021). A site's number counts its element's sites in the structure's order.", "The isomer shift is against InSb, from the density at the nucleus by a straight line that is fitted to the measured shifts of 16 sites. In our tests that line put InSb itself at +0.47 mm/s, and not at zero. How well it ranks similar crystals hasn't been tested.", "Spin–orbit coupling is left out, which can move the gradients at and beside Sb. In our tests it moved some heavy elements' by next to nothing, and Bi's in Bi₂Se₃ by over half.", "The remaining notes are on the crystal's structure and ground state.", "The gap in r²SCAN+rVV10 is typically 20 to 30% too narrow, by our tests."], "caution": "The crystal's structure or ground state is in some doubt; see the notes after the results.", "structure": {"cell": {"a": 13.762, "b": 3.805, "c": 11.176, "beta": 80.95}, "sites": [["Sb", "4i", 0.1284, 0, 0.4894], ["Sb", "4i", 0.2847, 0, 0.8319], ["S", "4i", 0.1342, 0, 1.0729], ["S", "4i", 0.2925, 0, 0.3682], ["S", "4i", 0.4263, 0, 0.6556]], "relaxed_in": "r²SCAN+rVV10", "starting_structure": "a guess, made by putting other elements into a known structure and scaling its cell"}, "values": {"sites": {"Sb1": {"isomer_shift_mm_per_s": -5.98, "quadrupole_coupling_mm_per_s": 9.53, "Vzz_1e21_V_per_m2": -21.7, "asymmetry": 0.07, "Vzz_axis": "towards a neighbouring S"}, "Sb2": {"isomer_shift_mm_per_s": -5.71, "quadrupole_coupling_mm_per_s": 8.03, "Vzz_1e21_V_per_m2": -18.3, "asymmetry": 0.4, "Vzz_axis": "at 56° to its shortest bond (to S)"}}, "mean_isomer_shift_mm_per_s": -5.85}, "ground_state": {"method": "r²SCAN+rVV10", "program": "dft", "energy_above_hull_meV_per_atom": 50, "magnetic_order": "none"}, "notes_on_the_results": {"notes": ["By Löwdin's projections, Sb1's valence shell holds 1.85 s and 2.40 p electrons, of which the p orbital along the axis of Vzz holds 0.88 electrons, and the two across it 0.76 each on average; Sb2's valence shell holds 1.86 s and 2.37 p electrons, of which the p orbital along the axis of Vzz holds 0.89 electrons, and the two across it 0.74 each on average. These counts move charge from anions to cations, so they compare only between sites with like neighbours, and to about 0.03 electron. In our tests an imbalance of under 0.2 electron followed the gradient poorly. In a few test crystals an s electron was worth about −19 mm/s of shift, and a p electron +1.", "The remaining notes are on the crystal's structure and ground state.", "The crystal's relaxation moved far from the starting structure.", "Started from a learned potential's guess instead, DFT relaxes the crystal into another form, with space group C2/m and 26.08 Å³ per atom, which is 12 meV per atom lower.", "The crystal lies 50 meV per atom above another structure of this formula, one from the Materials Project in space group Pnma."]}, "run_times": {"this_property": ["r²SCAN+rVV10 single point with electric field gradients (10 atoms, 144 k-points): 7 s on 16 vCPUs (AMD EPYC).", "r²SCAN+rVV10 single point (10 atoms, 144 k-points): 11 s on 16 vCPUs (AMD EPYC).", "Together these used 4.8 vCPU-minutes."]}}